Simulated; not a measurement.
{"formula": "CoB2S4O16", "space_group": "P2_1/c", "property": "altermagnetism and spin splitting", "method": {"name": "r²SCAN+U (U = 2.3 eV on Co)", "program": "dft", "known_error": "Its classing of a given order agreed with a second analysis for all 137 antiferromagnets in our tests, and r²SCAN overstated the largest splitting by 40% in the one metal that we set against photoemission (Yang et al., arXiv:2405.12575)."}, "notes": ["These values belong to the calculated collinear order, which may well not be the real one, and another order would have others.", "In the calculated order, spins are opposed in all of the Co–Co pairs at 6.30 Å and in none at 7.90 Å. The real crystal's pattern can be another.", "The remaining notes are on the crystal's structure and ground state.", "In our tests on oxides, the gap in r²SCAN with a U missed measured ones by 0.5 eV on average, and was about as often too wide as too narrow.", "r²SCAN+U can choose the wrong magnetic order, or give one to a crystal that really has none."], "caution": "Some of these results are doubtful; see the notes after them.", "values": {"is_altermagnet": true, "largest_spin_moment_within_a_sphere_μB": 2.65, "wave_type": "d", "mean_splitting_in_the_top_1_eV_of_filled_states_eV": 0.007, "mean_splitting_in_the_bottom_1_eV_of_empty_states_eV": 0.0, "largest_splitting_in_those_filled_states_eV": 0.054, "is_clearly_below_other_sorts_of_order": false, "best_other_order_less_best_altermagnet_meV_per_magnetic_atom": null}, "structure": {"cell": {"a": 7.896, "b": 8.138, "c": 9.624, "beta": 118.71}, "sites": [["Co", "2a", 0, 0, 0], ["B", "4e", 0.2813, 0.0518, 0.6297], ["S", "4e", 0.0025, 0.6241, 0.1659], ["S", "4e", 0.4463, 0.15, 0.1669], ["O", "4e", -0.0001, 0.1351, 0.1865], ["O", "4e", 0.0618, 0.73, 0.6165], ["O", "4e", 0.1283, 0.0209, 0.6745], ["O", "4e", 0.2011, 0.0726, 0.4569], ["O", "4e", 0.2888, 0.034, 0.0866], ["O", "4e", 0.3701, 0.2017, 0.7184], ["O", "4e", 0.4179, 0.5818, 0.1671], ["O", "4e", 0.452, 0.6953, 0.4151]], "relaxed_in": "r²SCAN+U (U = 2.3 eV on Co)", "starting_structure": "a calculated one from the Open Quantum Materials Database"}, "ground_state": {"method": "r²SCAN+U", "program": "dft", "energy_above_hull_meV_per_atom": 0, "magnetic_order": "antiferromagnetic"}, "notes_on_the_results": {"notes": ["It is an altermagnet, of d-wave type. No translation or inversion takes one spin's atoms to the other's, but a twofold screw rotation does. So the two spins' bands are split, with a sign that changes across two surfaces through Γ. Of the orders that were searched, the best that isn't an altermagnet came out no higher than it. That compares the best order of each sort on the structure and k-points of the search's rougher runs, and so leaves out what each gains by relaxing. An order that alternates from cell to cell is no altermagnet. For each of the 7 distinct ways to double the cell, the one that is most like this order was also run, with no atom moved from this order's own relaxed structure. The lowest of those, which alternates across the (100) planes, lies within 0.5 meV per Co of it, which is too close to rank.", "The splittings leave out spin–orbit coupling, and are between each band and the same band of the other spin at its k-point. A mean splitting is over a mesh of 251 k-points that is skewed to keep off the planes where symmetry allows no splitting. The largest splitting found in the top 1 eV of the filled states is 0.054 eV, between −0.96 and −0.91 eV from the valence top, at a point near k = (0.06, 0.14, −0.49). Bands are paired in order of energy, which understates a splitting where they cross. Here k is in the reciprocal axes of the conventional cell."]}, "run_times": {"this_property": ["r²SCAN+U single point with band energies (46 atoms, 72 k-points, bands at 125 k-points, spin-polarised): 1.8 min on 16 vCPUs (AMD EPYC).", "r²SCAN+U single point, 8 runs (spin-polarised): from 35 s (46 atoms, 48 k-points) to 91 s (92 atoms, 24 k-points) on 16 vCPUs (AMD EPYC), summing to 8.2 min.", "Together these used 2.7 vCPU-hours."]}}